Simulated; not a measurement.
{"formula": "Pd8SnSb2", "space_group": "C2/m", "property": "optical response and colour of a metal", "method": {"name": "r²SCAN", "program": "dft", "known_error": "In our tests on 21 metals, its reflectance near 633 nm missed the measured one by 4 percentage points in the median, but by 19 to 28 in copper, TiN and AuAl₂, and in an earlier test by 38 in VN."}, "notes": ["The spectrum is that of independent particles, without local fields or spin–orbit coupling. The free electrons' damping isn't calculated, but taken as 0.1 eV. The transitions between bands are smeared by 0.1 eV, and their lifetimes, which would smooth peaks and dips, are left out.", "A reflectance is a flat surface's at normal incidence, and the colour is that of its mirror reflection in daylight. They and ε are means over polarisations. The film is free-standing and has that mean ε, and the sunlight is AM1.5G. The sphere is far smaller than the wavelength, and a value for a range is a mean over photon energy.", "The lowest plasmon is taken as the first energy at which ε₁ rises through zero with an ε₂ under 2, or under 5 if that zero is sharp."], "structure": {"cell": {"a": 14.786, "b": 4.154, "c": 6.422, "beta": 110.57}, "sites": [["Pd", "4i", 0.0892, 0, 0.453], ["Pd", "4i", 0.1724, 0, 0.9316], ["Pd", "4i", 0.3341, 0, 0.7612], ["Pd", "4i", 0.4688, 0, 0.2424], ["Sn", "2a", 0, 0, 0], ["Sb", "4i", 0.3073, 0, 0.3291]], "relaxed_in": "r²SCAN", "starting_structure": "a calculated one from the Alexandria database"}, "values": {"unscreened_plasma_energy_of_free_electrons_eV": 4.76, "least_unscreened_plasma_energy_over_polarisations_eV": 4.08, "polarisation_of_plasmon_and_onset": "in the direction in which the crystal conducts best", "lowest_plasmon_eV": null, "interband_onset_eV": null, "reflectance_percent": {"450 nm": 50, "550 nm": 57, "633 nm": 59, "650 nm": 59}, "permittivity_at_633_nm": {"ε1": -5.7, "ε2": 18}, "interband_ε2": {"0.5 eV": 69, "0.75 eV": 38, "1 eV": 29, "1.25 eV": 30, "1.5 eV": 23, "2 eV": 17, "3 eV": 9.4, "5 eV": 6.4}, "plasmonic_quality_−ε1/ε2_at_633_nm": 0.31, "colour_CIELAB": {"L*": 80, "a*": 0, "b*": 6, "C*": 6}, "sunlight_absorbed_by_an_opaque_piece_percent": 38, "daylight_through_a_10_nm_film_percent": 28, "width_of_hyperbolic_range_eV": 0.0, "absorption_of_a_small_sphere_in_water_um2_per_um3": {"400 to 700 nm": 21, "700 to 1350 nm": 5.2}, "mean_interband_ε2_from_800_to_2500_nm": 35}, "ground_state": {"method": "r²SCAN", "program": "dft", "energy_above_hull_meV_per_atom": 30, "magnetic_order": "none"}, "notes_on_the_results": {"notes": ["The free electrons' plasma energy is 4.76 eV (5.2 nearly perpendicular to the ab plane, 5.0 along b and 4.1 at 9° from a). The plasmon is given for light polarised in the direction in which the crystal conducts best. That polarisation's ε₁ first rises through zero at 4.99 eV, but with an ε₂ of 6.1 that is too damped to count as a plasmon. That polarisation has no plasmon up to 24 eV.", "For light polarised in the direction in which the crystal conducts best, the ε₂ of the transitions between bands is already over 1 at 0.3 eV, the lowest energy that is looked at, so no onset is given.", "The absorption of a small sphere of it in water has no strong, clear peak between 0.5 and 5 eV, but rises to 65 μm² per μm³ by 5 eV. The sphere's plasmon needs ε₁ near −3.5 and a small ε₂.", "From 3.64 eV to 5.49 eV, ε₁ is negative for one polarisation and positive for another, and that is the widest of several such stretches. But to count as hyperbolic it has to be larger in size than ε₂ in both, and no such range is 0.05 eV wide. Within that stretch it comes nearest at 5.02 eV, where ε is −0.48 + 6.1i at 33° from a and 0.51 + 6.6i at 12° from c."]}, "run_times": {"this_property": ["r²SCAN single point with independent-particle optics (11 atoms, 384 k-points, 192 bands, k·p interpolation between the k-points): 2.1 min on 16 vCPUs (Intel Xeon)."]}}